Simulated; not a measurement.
{"formula": "Ag2MnInSe4", "space_group": "I-4", "property": "electric field gradients and quadrupole couplings", "method": {"name": "r²SCAN+rVV10", "program": "dft", "known_error": "In our tests on 74 crystals, none a known magnet or with a U, 83 quadrupole couplings lay typically 10% from the measured ones, but small ones can be far off, and in four salts with nearly degenerate d orbitals Fe's Mössbauer splittings were mostly 1.6 to 3 times too large."}, "notes": ["The gradients are for atoms at rest. Vzz is the tensor's principal value of largest size. A coupling is the size of eQVzz/h, for the isotope's tabulated quadrupole moment Q (Stone, IAEA, INDC(NDS)-0833, 2021). A site's number counts its element's sites in the structure's order.", "Spin–orbit coupling is left out, which can move the gradients at and beside In. In our tests it moved some heavy elements' by next to nothing, and Bi's in Bi₂Se₃ by over half.", "The gradients are those of the magnetic state, whose order, uneven filling of the orbitals or slight distortion can give a site a gradient or an asymmetry that the structure's symmetry forbids. Where it makes a site's atoms differ, the largest is given. An NQR line leaves out the hyperfine field of that order, which would split it.", "The remaining notes are on the crystal's structure and ground state.", "Without a U, r²SCAN+rVV10 can turn an insulating sulfide or selenide with moments into a metal, as r²SCAN did GaV₄S₈ in our tests, though most such metals had no gap in HSE06 either.", "r²SCAN+rVV10 can give a metal moments that are too large, or that the real one lacks, and can choose the wrong order."], "caution": "Some of these results are doubtful; see the notes after them.", "values": {"sites": {"Ag1": {"Vzz_1e21_V_per_m2": 2.1, "asymmetry": 0.0}, "Ag2": {"Vzz_1e21_V_per_m2": 1.28, "asymmetry": 0.0}, "Mn": {"Vzz_1e21_V_per_m2": -0.17, "asymmetry": 0.0, "isotope": "55Mn", "quadrupole_coupling_size_MHz": 1.35, "highest_NQR_line_MHz": 0.405}, "In": {"Vzz_1e21_V_per_m2": -0.49, "asymmetry": 0.0, "Vzz_axis": "along c", "isotope": "115In", "quadrupole_coupling_size_MHz": 9.24, "highest_NQR_line_MHz": 1.54}, "Se": {"Vzz_1e21_V_per_m2": 11.5, "asymmetry": 0.14}}}, "structure": {"cell": {"a": 6.005, "c": 11.556}, "sites": [["Ag", "2a", 0, 0, 0], ["Ag", "2c", 0, 0.5, 0.25], ["Mn", "2b", 0, 0, 0.5], ["In", "2d", 0, 0.5, 0.75], ["Se", "8g", 0.2385, 0.2404, 0.6201]], "relaxed_in": "r²SCAN+rVV10", "starting_structure": "a calculated one from the Alexandria database"}, "ground_state": {"method": "r²SCAN+rVV10", "program": "dft", "energy_above_hull_meV_per_atom": 57, "magnetic_order": "ferromagnetic"}, "notes_on_the_results": {"notes": ["By Löwdin's projections, In's p orbital along the axis of Vzz holds 0.54 electrons, and the two across it 0.53 each on average. These counts move charge from anions to cations, so they compare only between sites with like neighbours, and to about 0.03 electron. In our tests an imbalance of under 0.2 electron followed the gradient poorly.", "At Ag1, Ag2, Mn and Se, a coarser mesh of k-points may change the gradient by up to a quarter, or by 0.04 × 10²¹ V/m² where it is small.", "The remaining notes are on the crystal's structure and ground state.", "The Mn ions lie on a symmetry axis and, by a rough count from the net moment, may have their d level partly filled. Uniform strains that split it led to no clearly lower state, but no run started from a Jahn–Teller distortion that alternates from ion to ion. So r²SCAN+rVV10 could have missed a gap that needs such a distortion, or an order of the orbitals or charges."]}, "run_times": {"this_property": ["r²SCAN+rVV10 single point with electric field gradients, 2 runs (8 atoms, spin-polarised): 95 s (972 k-points) and 2.3 min (2,000 k-points) on 16 vCPUs.", "r²SCAN+rVV10 single point (8 atoms, 432 k-points, spin-polarised): 61 s on 16 vCPUs (AMD EPYC).", "Together these used 79 vCPU-minutes."]}}